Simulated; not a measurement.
{"title": "On fluorinated β-Ga₂O₃(010), with 11.6 F per nm², one Ga atom takes 2 tfac in exchange for the surface's halide", "sort": "ligand exchange", "process": "A model of a step in thermal atomic layer etching. Materials and reagents are varied systematically, so this pair needn't be a known or workable etch.", "surface": "fluorinated β-Ga₂O₃(010), with 11.6 F per nm². The reacting atom is one of the top Ga atoms, chosen for its bonds to F. It starts with 3 F and 2 O as neighbours, of which no F is terminal.", "notation": "Each energy is that of its equation's right side less the left, so it's negative where energy is released. What isn't in square brackets is a gas. tfac is trifluoroacetylacetonate.", "series": [{"series": "On fluorides and fluorinated surfaces, a metal atom takes 2 tfac in exchange for the surface's halide", "what_changes": "the surface", "here": "fluorinated β-Ga₂O₃(010), with 11.6 F per nm²"}, {"series": "On fluorinated β-Ga₂O₃(010), with 11.6 F per nm², one Ga atom takes 2 of an anionic ligand in exchange for the surface's halide", "what_changes": "the ligand", "here": "tfac"}, {"series": "On fluorinated β-Ga₂O₃(010), with 11.6 F per nm², one Ga atom takes one tfac after another", "what_changes": "their number", "here": 2}], "method": {"slab": "The slab was cut from the bulk crystal, with 6 planes, of which the lowest 2 are held. Some of the top layer's O were each exchanged for two F, at places that were sought with the learned potential PET-MAD and ranked in r²SCAN+rVV10. Its back has the same ending, which is held too. For this record DFT relaxed all but the 48 held atoms of the slab's 136 (Ga₄₈O₅₆F₃₂), in a periodic cell of 11.59 by 12.21 Å at 104° (1.37 nm²) that is 30 Å high.", "dft": "Plane-wave PAW DFT in our DFT code, with a cutoff of 570 eV (around which the plane waves fade out), the Γ point alone, Gaussian smearing of 0.02 eV and a dipole correction. Each gas is one molecule in a box, at the same cutoff. Structures were converged on r²SCAN+rVV10's own forces, to 0.03 eV/Å unless a doubt says otherwise, by our optimiser, in which a learned potential only chooses the next point. Each energy is then a single point with a search for lower electronic states, magnetic ones included. The values in HSE06-D3(BJ), rev-vdW-DF2, RPBE and ωB97M-V are such single points on r²SCAN+rVV10's structures, and not those methods' own minima or saddles. RPBE has no dispersion term, so can put a state that dispersion binds, as it does a large adsorbed molecule, far too high.", "search": "Each changed surface was searched with the potential PET-MAD-S 1.6, learned from r²SCAN without spin, with D3(BJ) added, in 144 to 624 relaxations from random starts, short hot dynamics, ligands placed anew and hops of anions. Only forms in which every ligand is whole and bonded to the reacting atom, and no other metal atom has moved by over 1.6 Å, were counted. Those counts include a deeper search, from new starts and with more moves of anions, for the surface with 2 tfac on its Ga atom and 2 F fewer and the surface without its Ga atom and 3 F. The vacancy was also searched without the limit on moves. More starts were then made from these states' forms and their relatives' (with other ligands, or more or fewer, on this slab or a like one), and most were first relaxed and ranked with a second learned potential. Such a start led DFT to the given form of [the surface with 2 tfac on its Ga atom and 2 F fewer]. This record's counts and times leave out that ranking, and the starts that weren't kept. Molecules' shapes and spins were searched with the learned potential OrbMol-v2. DFT relaxed the lowest one or few of each, and its own lowest is given. A lower form may exist."}, "known_errors": ["This sort missed our check against the temperatures at which chlorosilanes and TiCl₄ begin to etch fluoride powders, which tests only an order. Over 17 cases, the energy of an atom's whole removal from one flat face in r²SCAN+rVV10 put 28 of 38 like pairs (74%) in the measured order, where the mark was 75% and chance gives 50%. Those cases rest on seven slabs, and no other ligand or sort of surface was tested.", "A search with twice the effort and another seed led DFT to a form of one of the changed surfaces over 0.1 eV lower in 11 of 46 repeated cases (by up to 1.33 eV). Those repeats were made without any deeper search. On halides, slabs with 1.5 to 2.1 times the atoms changed 12 cases' energies by 0.076 eV on average (2.1% of their mean size), and by at most 0.22. VASP, on the same structures and where it found the same total moments, changed 26 cases' energies by 0.035 eV on average (1.3% of their mean size), and by at most 0.18. A finer k-mesh changed 24 cases' energies by 0.007 eV on average (0.2% of their mean size), and by at most 0.08.", "With two or more ligands on the atom, one search alone can miss a far lower form. ", "Molecules and crystals passed our check of the changes between like cases, against measured or tabulated enthalpies, which include the vibrations that these energies lack. r²SCAN+rVV10's mean errors, with their shares of the enthalpies' mean size, were 0.17 eV (5%) for 19 sublimations of halides, 0.10 eV (9%) for 13 gaseous dimers and adducts, 0.31 eV (33%) for 9 gas reactions that each exchange two to four F for Cl (half of it from InF₃ alone) and 0.33 eV (35%) for 4 reactions that form gaseous acetylacetonates. In the first two groups its values mostly lie above the enthalpies. On r²SCAN+rVV10's structures the four shares were 4, 8, 50 and 52% in HSE06-D3(BJ); 11, 10, 39 and 46% in rev-vdW-DF2; 43, 42, 41 and 53% in RPBE; 4, 5, 35 and 24% in ωB97M-V.", "Energies are electronic ones, extrapolated to no smearing, with no zero-point, thermal or entropy terms and no spin–orbit coupling. They hold for this slab and coverage, and the slab's size wasn't varied for this case.", "These are differences between minima. No barrier was calculated, nor any decomposition of the ligands, and each gas is the one written molecule, though some would condense or form larger ones."], "values": [{"quantity": "energy to take up the last ligand from its acid", "definition": "[the surface with 1 tfac on its Ga atom and 1 F fewer] + Htfac → [the surface with 2 tfac on its Ga atom and 2 F fewer] + HF", "eV": {"r²SCAN+rVV10": -0.17, "HSE06-D3(BJ)": -0.13, "rev-vdW-DF2": 0.01, "RPBE": 1.15, "ωB97M-V": -0.27}, "agreement": "The 4 methods with dispersion lie on both sides of zero, and span 0.28 eV, or 165% of r²SCAN+rVV10's value. RPBE, without dispersion, has the opposite sign to r²SCAN+rVV10."}, {"quantity": "energy for the atom to leave with its ligands", "definition": "[the surface with 2 tfac on its Ga atom and 2 F fewer] → [the surface without its Ga atom and 3 F] + GaF(tfac)₂", "eV": {"r²SCAN+rVV10": 4.95, "HSE06-D3(BJ)": 4.25, "rev-vdW-DF2": 3.79, "RPBE": 0.37, "ωB97M-V": 4.96}, "agreement": "The 4 methods with dispersion agree on the sign, and span 1.17 eV, or 24% of r²SCAN+rVV10's value. RPBE, without dispersion, has the same sign as r²SCAN+rVV10."}, {"quantity": "energy for the atom to leave as its plain halide", "definition": "[the starting surface] → [the surface without its Ga atom and 3 F] + GaF₃", "eV": {"r²SCAN+rVV10": 4.97, "HSE06-D3(BJ)": 4.35, "rev-vdW-DF2": 3.98, "RPBE": 2.21, "ωB97M-V": 4.9}, "agreement": "The 4 methods with dispersion agree on the sign, and span 0.99 eV, or 20% of r²SCAN+rVV10's value. RPBE, without dispersion, has the same sign as r²SCAN+rVV10."}, {"quantity": "energy of the whole removal from this site", "definition": "[the starting surface] + 2 Htfac → [the surface without its Ga atom and 3 F] + GaF(tfac)₂ + 2 HF", "eV": {"r²SCAN+rVV10": 3.9, "HSE06-D3(BJ)": 3.34, "rev-vdW-DF2": 3.21, "RPBE": 1.84, "ωB97M-V": 3.76}, "agreement": "The 4 methods with dispersion agree on the sign, and span 0.69 eV, or 18% of r²SCAN+rVV10's value. RPBE, without dispersion, has the same sign as r²SCAN+rVV10."}, {"quantity": "energy of the vacancy's healing", "definition": "[the surface without its Ga atom and 3 F] → [the surface without its Ga atom and 3 F, with its other metal atoms free to change sites]", "eV": {"r²SCAN+rVV10": -1.22, "HSE06-D3(BJ)": -1.05, "rev-vdW-DF2": -0.94, "RPBE": -0.64, "ωB97M-V": -1.12}, "agreement": "The 4 methods with dispersion agree on the sign, and span 0.28 eV, or 23% of r²SCAN+rVV10's value. RPBE, without dispersion, has the same sign as r²SCAN+rVV10."}], "notes": ["In the search for the surface with 1 tfac on its Ga atom and 1 F fewer, the learned potential met a form 0.50 eV below its own lowest, in which a ligand was no longer bonded to the reacting atom, and which DFT didn't calculate. That form was passed over, so the state may be metastable.", "In the search for the surface with 2 tfac on its Ga atom and 2 F fewer, the learned potential met a form 1.10 eV below the given one, in which a ligand was no longer bonded to the reacting atom, and which DFT didn't calculate. That form was passed over, so the state may be metastable.", "The energies of leaving and removal are to the vacancy at the atom's own site. Adding the energy of healing gives them once its neighbours have moved."], "states": {"about": "All of these are r²SCAN+rVV10's, unless a key names another method. An atom's number is its place in the cell, and a bonded neighbour is any atom within about 1.3 times the sum of the covalent radii. A slab's gap and edges are those of the whole thin slab at its k-points, surface states and underside included, so they aren't the material's own. Where a molecule has no bound empty level, its LUMO is a state of its box. The dipole is the whole cell's, and is positive where its positive end is on top. Numbers differ from state to state. Positions are those of the reacting atom, its ligands and their bonded neighbours, or of the atoms around a vacancy, with the vacuum along +z.", "each": [{"state": "the starting surface", "formula": "Ga₄₈O₅₆F₃₂", "bonded_neighbours_Å": {"Ga125": "O102 1.85, O116 1.87, F109 1.93, F131 1.94, F129 1.98"}, "bonds_that_tie_it_to_the_surface_Å": {"Ga125": [1.85, 1.87, 1.93, 1.94, 1.98]}, "bader_charges_e": {"Ga125": 2.11}, "gap_eV": {"r²SCAN+rVV10": 3.34, "HSE06-D3(BJ)": 4.58}, "band_edges_from_the_vacuum_eV": {"r²SCAN+rVV10": {"highest_filled": -8.92, "lowest_empty": -5.59}, "HSE06-D3(BJ)": {"highest_filled": -9.83, "lowest_empty": -5.24}}, "dipole_e_Å": 0.0, "positions_Å": "O102 4.33 -0.01 13.62; F109 5.69 2.14 14.81; O116 2.88 2.11 14.84; Ga125 4.26 0.91 15.23; F129 5.79 0.00 16.08; F131 2.89 0.00 16.27"}, {"state": "the surface with 1 tfac on its Ga atom and 1 F fewer", "formula": "Ga₄₈C₅H₄O₅₈F₃₄", "other_starts_relaxed_by_dft_lie_higher_by_eV": [0.06, 0.06, 0.16], "bonded_neighbours_Å": {"Ga125": "O116 1.89, O102 1.90, O145 1.91, O136 2.17, F109 1.94, F129 2.13"}, "bonds_that_tie_it_to_the_surface_Å": {"Ga125": [1.89, 1.9, 1.94, 2.13]}, "ligands'_bonds_to_metal_atoms_Å": ["tfac: O136–Ga125 2.17, O136–Ga127 1.99, O145–Ga125 1.91"], "rise_from_its_starting_place_Å": 0.13, "bader_charges_e": {"Ga125": 2.09, "O136": -1.24, "O145": -1.21, "sum over the ligands": -0.58}, "gap_eV": {"r²SCAN+rVV10": 3.15, "HSE06-D3(BJ)": 4.09}, "dipole_e_Å": 0.91}, {"state": "the surface with 2 tfac on its Ga atom and 2 F fewer", "formula": "Ga₄₈C₁₀H₈O₆₀F₃₆", "other_starts_relaxed_by_dft_lie_higher_by_eV": [0.36, 0.36, 0.44, 0.81, 0.89, 0.93, 0.93], "bonded_neighbours_Å": {"Ga125": "O116 1.90, O102 1.92, O158 2.00, O144 2.00, F109 1.96, F129 2.10"}, "bonds_that_tie_it_to_the_surface_Å": {"Ga125": [1.9, 1.92, 1.96, 2.1]}, "ligands'_bonds_to_metal_atoms_Å": ["tfac: O135–Ga127 1.90, O144–Ga125 2.00, O144–Ga127 2.31", "tfac: O149–Ga118 1.87, O158–Ga125 2.00"], "rise_from_its_starting_place_Å": 0.14, "bader_charges_e": {"Ga125": 2.1, "O135": -1.2, "O144": -1.24, "O149": -1.19, "O158": -1.25, "sum over the ligands": -1.24}, "gap_eV": {"r²SCAN+rVV10": 2.75, "HSE06-D3(BJ)": 3.63}, "band_edges_from_the_vacuum_eV": {"r²SCAN+rVV10": {"highest_filled": -7.05, "lowest_empty": -4.3}, "HSE06-D3(BJ)": {"highest_filled": -7.58, "lowest_empty": -3.95}}, "dipole_e_Å": 0.91, "positions_Å": "O102 4.35 0.08 13.74; F109 5.80 2.18 14.67; O116 2.76 2.07 14.86; Ga118 2.92 3.92 14.91; Ga125 4.32 1.10 15.37; Ga127 1.48 -1.01 15.36; F129 6.00 0.07 16.08; O135 1.02 -1.90 16.97; C136 1.73 -2.15 17.98; C137 1.13 -3.20 18.93; F138 0.54 -2.56 19.96; F139 2.07 -4.00 19.43; F140 0.20 -3.94 18.33; C141 2.88 -1.50 18.40; C142 3.49 -0.42 17.78; C143 4.50 0.33 18.57; O144 3.17 0.00 16.58; H145 3.28 -1.80 19.36; H146 5.40 0.54 18.01; H147 4.76 -0.22 19.48; H148 4.05 1.29 18.86; O149 2.46 4.41 16.66; C150 3.27 5.00 17.47; C151 2.62 6.19 18.19; F152 3.45 6.78 19.06; F153 2.21 7.11 17.31; F154 1.55 5.76 18.87; C155 4.57 4.65 17.76; C156 5.15 3.44 17.31; C157 6.56 3.11 17.65; O158 4.42 2.62 16.67; H159 5.16 5.32 18.37; H160 6.60 2.73 18.67; H161 6.95 2.33 16.99; H162 7.20 3.99 17.62"}, {"state": "Htfac", "formula": "C₅H₅O₂F₃", "bonded_neighbours_Å": {"H1": "O11 1.02"}, "bader_charges_e": {"H1": 0.65, "O11": -1.19}}, {"state": "HF", "formula": "HF", "bonded_neighbours_Å": {"H1": "F2 0.92"}, "bader_charges_e": {"H1": 0.72, "F2": -0.72}}, {"state": "the surface without its Ga atom and 3 F", "formula": "Ga₄₇O₅₆F₂₉", "other_starts_relaxed_by_dft_lie_higher_by_eV": [0.31], "bonded_neighbours_Å": {"Ga125": "F129 1.74, O103 1.90, O102 1.94, O115 1.96, O113 2.07", "O115": "Ga117 1.78, Ga99 1.89, Ga125 1.96", "O102": "Ga81 1.84, Ga98 1.87, Ga125 1.94", "Ga117": "F131 1.72, F110 1.94, O115 1.78, O90 1.88", "F129": "Ga125 1.74", "F127": "Ga124 1.72", "Ga97": "O112 1.91, O101 1.92, O85 1.93, O105 2.07, O73 2.13, F110 1.94", "Ga124": "F127 1.72, F109 1.87, O114 1.83, O101 1.87"}, "gap_eV": {"r²SCAN+rVV10": 3.19, "HSE06-D3(BJ)": 4.46}, "dipole_e_Å": -0.48, "positions_Å": "Ga97 4.27 13.74 13.60; O102 1.35 11.76 13.66; O115 -0.17 13.72 14.86; Ga117 1.11 14.94 15.05; Ga124 4.48 10.82 15.21; Ga125 -0.06 11.77 14.98; F127 4.19 11.77 16.62; F129 -0.16 11.69 16.72"}, {"state": "GaF(tfac)₂", "formula": "GaC₁₀H₈O₄F₇", "bonded_neighbours_Å": {"Ga1": "F2 1.75, O17 1.90, O3 1.90, O12 1.96, O26 1.97"}, "bader_charges_e": {"Ga1": 2.08, "F2": -0.74, "O3": -1.21, "O12": -1.22, "O17": -1.21, "O26": -1.22}, "homo_lumo_gap_eV": {"r²SCAN+rVV10": 3.69, "HSE06-D3(BJ)": 4.55}, "positions_Å": "Ga1 10.81 10.75 10.69; F2 10.08 12.03 11.64; O3 11.15 11.01 8.84; C4 12.18 11.58 8.34; C5 12.06 11.74 6.82; F6 10.99 12.48 6.52; F7 13.14 12.34 6.28; F8 11.92 10.55 6.24; C9 13.31 12.01 8.99; C10 13.50 11.84 10.38; C11 14.76 12.30 11.03; O12 12.65 11.29 11.13; H13 14.10 12.48 8.41; H14 15.48 12.70 10.32; H15 15.20 11.47 11.58; H16 14.51 13.06 11.77; O17 11.27 9.10 11.52; C18 10.47 8.12 11.72; C19 11.13 7.00 12.54; F20 12.21 6.54 11.89; F21 11.53 7.48 13.72; F22 10.31 5.97 12.76; C23 9.17 7.97 11.28; C24 8.54 8.94 10.48; C25 7.13 8.72 10.02; O26 9.09 10.01 10.11; H27 8.64 7.07 11.55; H28 6.48 9.39 10.59; H29 7.04 9.00 8.97; H30 6.80 7.69 10.17"}, {"state": "GaF₃", "formula": "GaF₃", "bonded_neighbours_Å": {"Ga1": "F4 1.72, F2 1.72, F3 1.72"}, "bader_charges_e": {"Ga1": 2.07, "F4": -0.69}}, {"state": "the surface without its Ga atom and 3 F, with its other metal atoms free to change sites", "formula": "Ga₄₇O₅₆F₂₉", "other_starts_relaxed_by_dft_lie_higher_by_eV": [0.27, 0.5], "bonded_neighbours_Å": {"Ga124": "O112 1.88, O114 1.89, O102 1.91, O103 1.95, F127 1.94", "O114": "Ga116 1.81, Ga124 1.89, Ga99 1.94", "O102": "Ga81 1.82, Ga98 1.89, Ga124 1.91", "Ga116": "F130 1.72, F126 1.92, O114 1.81, O90 1.85", "F127": "Ga125 1.87, Ga124 1.94", "Ga97": "O85 1.89, O111 1.89, O101 1.93, O105 2.02, O73 2.20, F126 1.94", "Ga98": "O86 1.87, O112 1.88, O102 1.89, O107 1.96, O74 1.98", "Ga125": "F128 1.86, F127 1.87, F110 1.90, F109 1.90, O103 2.02, O104 2.03"}, "gap_eV": {"r²SCAN+rVV10": 3.37, "HSE06-D3(BJ)": 4.61}, "dipole_e_Å": -0.31}]}, "run_times": ["r²SCAN+rVV10 relaxation in our DFT code, with the learned potential PET-MAD choosing the steps, 19 runs (132 to 162 atoms): 33 to 1,174 s each on 16 vCPUs (AMD EPYC, AMD EPYC 9755, Intel Xeon).", "r²SCAN+rVV10 single point in our DFT code, with a search for lower electronic states, 19 runs (132 to 162 atoms): 56 to 527 s each on 16 vCPUs (AMD EPYC, AMD EPYC 9755, Intel Xeon).", "search for low forms with the learned potential PET-MAD and D3(BJ), 5 runs (132 to 162 atoms): 1,357 to 4,141 s each on 16 vCPUs (AMD EPYC, Intel Xeon).", "search for low forms with the learned potential PET-MAD and D3(BJ), 3 runs (132 to 136 atoms): 1,759 to 1,982 s each on 32 vCPUs (AMD EPYC, Intel Xeon).", "rev-vdW-DF2 single point in our DFT code, with a search for lower electronic states, 5 runs (132 to 162 atoms): 44 to 164 s each on 16 vCPUs (AMD EPYC, AMD EPYC 9755, Intel Xeon).", "RPBE single point in our DFT code, with a search for lower electronic states, 5 runs (132 to 162 atoms): 32 to 136 s each on 16 vCPUs (AMD EPYC, AMD EPYC 9755, Intel Xeon).", "HSE06-D3(BJ) single point in our DFT code, with a search for lower electronic states, 3 runs (132 to 136 atoms): 14 to 20 s each on one H200.", "ωB97M-V single point in our DFT code, with a search for lower electronic states, 3 runs (132 to 136 atoms): 28 to 46 s each on one H200.", "HSE06-D3(BJ) single point in our DFT code, with a search for lower electronic states, 2 runs (149 to 162 atoms): 23 to 32 s each on one H100.", "ωB97M-V single point in our DFT code, with a search for lower electronic states, 2 runs (149 to 162 atoms): 48 to 62 s each on one H100.", "search for a molecule's low forms with the learned potential OrbMol-v2, 4 runs (2 to 30 atoms): 16 to 408 s each on 8 vCPUs (AMD EPYC).", "r²SCAN+rVV10 relaxation of a molecule in our DFT code, with the learned potential OrbMol-v2 choosing the steps, 4 runs (2 to 30 atoms): 12 to 72 s each on 16 vCPUs (AMD EPYC, Intel Xeon).", "r²SCAN+rVV10 single point of a molecule in our DFT code, with a search for lower electronic states, 2 runs (15 to 30 atoms): 43 to 94 s each on 16 vCPUs (AMD EPYC, Intel Xeon 6975P-C).", "rev-vdW-DF2 single point of a molecule in our DFT code, with a search for lower electronic states, 2 runs (15 to 30 atoms): 20 to 79 s each on 16 vCPUs (AMD EPYC, Intel Xeon).", "RPBE single point of a molecule in our DFT code, with a search for lower electronic states, 2 runs (15 to 30 atoms): 10 to 51 s each on 16 vCPUs (AMD EPYC, Intel Xeon).", "HSE06-D3(BJ) single point of a molecule in our DFT code, with a search for lower electronic states (15 atoms): 19 s on one H200.", "ωB97M-V single point of a molecule in our DFT code, with a search for lower electronic states (15 atoms): 22 s on one H200.", "r²SCAN+rVV10 single point of a molecule in our DFT code, with a search for lower electronic states, 2 runs (2 to 4 atoms): 29 to 32 s each on 8 vCPUs (AMD EPYC).", "rev-vdW-DF2 single point of a molecule in our DFT code, with a search for lower electronic states, 2 runs (2 to 4 atoms): 18 to 20 s each on 8 vCPUs (AMD EPYC).", "RPBE single point of a molecule in our DFT code, with a search for lower electronic states, 2 runs (2 to 4 atoms): 9 to 10 s each on 8 vCPUs (AMD EPYC).", "HSE06-D3(BJ) single point of a molecule in our DFT code, with a search for lower electronic states, 2 runs (2 to 4 atoms): 19 to 23 s each on 8 vCPUs (AMD EPYC).", "ωB97M-V single point of a molecule in our DFT code, with a search for lower electronic states, 2 runs (2 to 4 atoms): 61 to 66 s each on 8 vCPUs (AMD EPYC).", "HSE06-D3(BJ) single point of a molecule in our DFT code, with a search for lower electronic states (30 atoms): 14 s on one H100.", "ωB97M-V single point of a molecule in our DFT code, with a search for lower electronic states (30 atoms): 37 s on one H100."]}